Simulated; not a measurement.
{"material": "amorphous Ta₀.₉Al₀.₁O₁.₇₅N₀.₄₄ on Si", "family": "amorphous insulators on silicon, germanium and other cubic channels", "design": {"channel": "Si", "host": "Ta", "guest": "Al", "share": 0.1, "nitrogen": 0.2}, "what": "one periodic stack of amorphous Ta₀.₉Al₀.₁O₁.₇₅N₀.₄₄ and Si(001), with two interfaces", "formula": "Al4Ta33N19O76Si88", "method": "A stack is periodic, with two abrupt interfaces on Si(001), and has no native oxide, interlayer, hydrogen or fixed charge. The insulator has just enough extra anions to take the electrons of the faces' cut bonds. The insulator was melted and quenched between the faces by the learned potential PET-MAD, with every mass set to 25 u, under restraints that keep the channel whole, its back bonds free of anions, the anions apart and the film unpolarised. Then r²SCAN relaxed it for up to about eight steps at one k-point, with the channel's inner planes held, and lined up the two sides by the potentials at their atoms. The insulator's edges are medians over 6 cells of the glass alone, which PET-MAD quenched and r²SCAN relaxed. They are from PBE0 with 1/ε∞ of exact exchange, in one snapshot of PET-MAD's zero-point and 300 K vibrations. The channel's edges are HSE06's at r²SCAN's lattice, with the valence edge raised as spin–orbit coupling raises r²SCAN's. The code is our DFT code, but for the channel's lattice and spin–orbit shift and the glass's ε∞, which are VASP's.", "check_against_measurements": {"summary": "This method failed its check, against internal photoemission from one group on 12 channels and photoemission from seven groups on silicon. Between channels, a change in the insulator's conduction edge over the channel's valence edge was 0.68 eV off (root mean square), where 0.5 was allowed and predicting no change gives 0.70. A change of insulator was 0.69 eV off for electrons, against 0.64, and 0.87 for holes, against 0.92. Without silica, both were about twice as far off as predicting no change. Against internal photoemission, the conduction edges of insulators other than silica lay 0.5 eV too low on silicon, on average, and 0.5 eV too high on germanium. Barriers for holes were 0.7 eV too high on average, and Al₂O₃'s and HfO₂'s on silicon 0.9 to 2.3 eV too high. Nine of the alloy channels weren't compared, SiGe among them. The channel's gap, which the barrier for electrons subtracts, is unchecked, as are the density, the permittivity and the bonds.", "properties": {}}, "caveats": ["The potential feels no long-range field, and it sets where the ions near the interface end up, and so the interface's dipole. Melting eight pairs again in r²SCAN moved their mean barriers by up to 0.7 eV, and the standard errors leave that out.", "A stack has a gap if r²SCAN gives it over 0.3 eV at its one k-point. The others are averaged in, and the mean is unsound if they are the majority.", "By our own rule, a cell is partly crystallised if its cations' strongest Bragg peak is over half a perfect crystal's. Glassy ones have 0.15 to 0.4 of it, and some lie between.", "The hybrid's gaps of these glasses can miss those of real films by about 2 eV either way. Silica's is 9.9 eV against a measured 8.9 (Afanas'ev and Stesmans, 2000)."], "against_photoemission": "This very pair wasn't compared. In the check's Ta₂O₅ on Si, the barrier for holes is 0.53 eV above one group's measured value. Nitrogen moves the valence edge, and this design may miss by another amount.", "this_stack": {"electron_barrier_ev": 0.344, "hole_barrier_ev": 2.89, "r2scan_gap_at_one_k_point_ev": 0.802}, "mean_of_all_stacks": {"electron_barrier_ev": 0.437, "hole_barrier_ev": 2.794, "percent_with_a_gap": 80.0}, "partly_crystallised": false, "strongest_bragg_peak_of_the_cations": 0.296, "mean_atom_of_the_channel_faces": {"bonds_to_insulator_anions": 2.062, "bonds_to_insulator_cations": 0.125, "bonds_along_the_face": 0.0, "share_with_under_four_bonds": 0.062}, "largest_force_left_ev_angstrom": 0.05, "quench_ps": 13.8, "structure_from_learned_potential": {"lattice_angstrom": [[10.88, 0.0, 0.0], [0.0, 10.88, 0.0], [0.0, 0.0, 31.157]], "sites_fractional": [["Si", 0.0169, 0.0243, 0.4362], ["Si", 0.2263, 0.2302, 0.4364], ["Si", 0.9717, 0.4894, 0.4292], ["Si", 0.2772, 0.7667, 0.4372], ["Si", 0.4725, 0.9866, 0.4372], ["Si", 0.7831, 0.2633, 0.4344], ["Si", 0.5111, 0.5299, 0.4406], ["Si", 0.7151, 0.7512, 0.4385], ["Si", 0.1253, 0.3788, 0.393], ["Si", 0.3689, 0.1262, 0.3926], ["Si", 0.1232, 0.8715, 0.3967], ["Si", 0.3782, 0.6278, 0.3918], ["Si", 0.6208, 0.3747, 0.3992], ["Si", 0.8797, 0.1241, 0.3892], ["Si", 0.6129, 0.8814, 0.3916], ["Si", 0.8593, 0.6367, 0.3928], ["Si", 0.0035, 0.2531, 0.3478], ["Si", 0.2466, 0.9965, 0.35], ["Si", 0.9982, 0.7512, 0.3508], ["Si", 0.2516, 0.5008, 0.3497], ["Si", 0.4997, 0.2519, 0.3516], ["Si", 0.7483, 0.9989, 0.3492], ["Si", 0.4999, 0.7508, 0.3476], ["Si", 0.7425, 0.4987, 0.3507], ["Si", 0.125, 0.125, 0.3055], ["Si", 0.375, 0.375, 0.3055], ["Si", 0.125, 0.625, 0.3055], ["Si", 0.375, 0.875, 0.3055], ["Si", 0.625, 0.125, 0.3055], ["Si", 0.875, 0.375, 0.3055], ["Si", 0.625, 0.625, 0.3055], ["Si", 0.875, 0.875, 0.3055], ["Si", 0.0, 0.0, 0.2619], ["Si", 0.25, 0.25, 0.2619], ["Si", 0.0, 0.5, 0.2619], ["Si", 0.25, 0.75, 0.2619], ["Si", 0.5, 0.0, 0.2619], ["Si", 0.75, 0.25, 0.2619], ["Si", 0.5, 0.5, 0.2619], ["Si", 0.75, 0.75, 0.2619], ["Si", 0.125, 0.375, 0.2182], ["Si", 0.375, 0.125, 0.2182], ["Si", 0.125, 0.875, 0.2182], ["Si", 0.375, 0.625, 0.2182], ["Si", 0.625, 0.375, 0.2182], ["Si", 0.875, 0.125, 0.2182], ["Si", 0.625, 0.875, 0.2182], ["Si", 0.875, 0.625, 0.2182], ["Si", 0.0, 0.25, 0.1746], ["Si", 0.25, 0.0, 0.1746], ["Si", 0.0, 0.75, 0.1746], ["Si", 0.25, 0.5, 0.1746], ["Si", 0.5, 0.25, 0.1746], ["Si", 0.75, 0.0, 0.1746], ["Si", 0.5, 0.75, 0.1746], ["Si", 0.75, 0.5, 0.1746], ["Si", 0.125, 0.125, 0.1309], ["Si", 0.375, 0.375, 0.1309], ["Si", 0.125, 0.625, 0.1309], ["Si", 0.375, 0.875, 0.1309], ["Si", 0.625, 0.125, 0.1309], ["Si", 0.875, 0.375, 0.1309], ["Si", 0.625, 0.625, 0.1309], ["Si", 0.875, 0.875, 0.1309], ["Si", 0.0018, 0.9952, 0.0867], ["Si", 0.2487, 0.2501, 0.0868], ["Si", 0.9977, 0.5052, 0.0851], ["Si", 0.2452, 0.755, 0.0852], ["Si", 0.5021, 0.9986, 0.0845], ["Si", 0.752, 0.2476, 0.0863], ["Si", 0.5019, 0.4978, 0.0898], ["Si", 0.7518, 0.7519, 0.0857], ["Si", 0.121, 0.3738, 0.0424], ["Si", 0.3733, 0.1255, 0.0418], ["Si", 0.1105, 0.8694, 0.0383], ["Si", 0.3812, 0.6245, 0.0476], ["Si", 0.6236, 0.375, 0.0451], ["Si", 0.8756, 0.1175, 0.0428], ["Si", 0.6268, 0.8713, 0.0389], ["Si", 0.8859, 0.6428, 0.0396], ["Si", 0.0133, 0.2275, 0.999], ["Si", 0.2223, 0.021, 0.9999], ["Si", 0.9762, 0.772, 0.9722], ["Si", 0.2777, 0.48, 0.0059], ["Si", 0.4806, 0.274, 0.9996], ["Si", 0.7765, 0.9772, 0.9956], ["Si", 0.5118, 0.7229, 0.9977], ["Si", 0.7297, 0.5268, 0.0068], ["O", 0.1576, 0.3431, 0.9147], ["N", 0.8431, 0.5559, 0.8719], ["O", 0.1516, 0.1485, 0.6427], ["N", 0.1868, 0.1504, 0.7485], ["N", 0.914, 0.069, 0.6335], ["O", 0.4495, 0.9229, 0.5609], ["O", 0.2358, 0.5466, 0.9615], ["Ta", 0.6152, 0.5562, 0.527], ["Ta", 0.3367, 0.049, 0.8526], ["N", 0.4194, 0.232, 0.6625], ["Ta", 0.2324, 0.9617, 0.7502], ["O", 0.313, 0.6606, 0.8896], ["Al", 0.4152, 0.7896, 0.5852], ["O", 0.8964, 0.8238, 0.8698], ["O", 0.1069, 0.9228, 0.5901], ["N", 0.9324, 0.4011, 0.5436], ["Ta", 0.256, 0.1835, 0.6879], ["O", 0.5601, 0.42, 0.6552], ["O", 0.9939, 0.6778, 0.8134], ["O", 0.6858, 0.6883, 0.7961], ["Ta", 0.0492, 0.081, 0.5964], ["Ta", 0.6712, 0.8381, 0.6663], ["Ta", 0.8088, 0.9712, 0.5171], ["Ta", 0.8042, 0.291, 0.5345], ["O", 0.7111, 0.1952, 0.6633], ["O", 0.3139, 0.0176, 0.6989], ["O", 0.7048, 0.5795, 0.7056], ["O", 0.2849, 0.2757, 0.4808], ["O", 0.673, 0.0574, 0.5501], ["O", 0.8857, 0.3055, 0.844], ["O", 0.8444, 0.9057, 0.7965], ["O", 0.6767, 0.3969, 0.5113], ["N", 0.3674, 0.9967, 0.7938], ["O", 0.3725, 0.8776, 0.4485], ["Ta", 0.7486, 0.4201, 0.85], ["O", 0.8179, 0.4885, 0.7857], ["Al", 0.8767, 0.9478, 0.9072], ["Ta", 0.2511, 0.5001, 0.9022], ["Ta", 0.6371, 0.537, 0.7622], ["O", 0.278, 0.9019, 0.8772], ["O", 0.6097, 0.3698, 0.7338], ["O", 0.954, 0.9807, 0.4805], ["O", 0.7026, 0.2386, 0.8775], ["N", 0.597, 0.4369, 0.8138], ["N", 0.5959, 0.7078, 0.6366], ["Ta", 0.762, 0.1065, 0.6103], ["Ta", 0.4417, 0.3522, 0.8279], ["N", 0.4809, 0.1765, 0.8314], ["Ta", 0.9424, 0.5663, 0.5279], ["N", 0.3805, 0.4073, 0.8794], ["N", 0.3127, 0.3688, 0.7852], ["O", 0.9538, 0.2607, 0.9506], ["O", 0.8362, 0.7987, 0.6728], ["Ta", 0.2711, 0.798, 0.9255], ["O", 0.5341, 0.2324, 0.9522], ["Al", 0.5076, 0.0499, 0.5368], ["O", 0.6225, 0.6361, 0.4568], ["N", 0.8843, 0.9029, 0.9638], ["N", 0.1305, 0.1322, 0.9744], ["O", 0.1659, 0.577, 0.7562], ["O", 0.8479, 0.5704, 0.6343], ["N", 0.0927, 0.7605, 0.9314], ["O", 0.3759, 0.3764, 0.9886], ["O", 0.484, 0.6666, 0.552], ["Ta", 0.995, 0.8399, 0.7786], ["O", 0.8513, 0.8775, 0.5595], ["Ta", 0.1272, 0.2266, 0.7988], ["O", 0.9613, 0.0804, 0.8889], ["O", 0.7792, 0.1903, 0.4807], ["O", 0.4187, 0.7592, 0.9591], ["Ta", 0.8387, 0.1387, 0.8388], ["O", 0.1507, 0.2011, 0.561], ["Ta", 0.3189, 0.5881, 0.5264], ["O", 0.9705, 0.5026, 0.7088], ["Ta", 0.7219, 0.5949, 0.9239], ["Ta", 0.9439, 0.6545, 0.6767], ["Ta", 0.2861, 0.2907, 0.5432], ["O", 0.7354, 0.2735, 0.589], ["O", 0.1387, 0.8958, 0.8042], ["O", 0.012, 0.5667, 0.4723], ["O", 0.4181, 0.1834, 0.5477], ["O", 0.5947, 0.9147, 0.8162], ["O", 0.6694, 0.7406, 0.8876], ["Ta", 0.577, 0.2484, 0.6933], ["Ta", 0.986, 0.5345, 0.7689], ["O", 0.3755, 0.8127, 0.6412], ["O", 0.2775, 0.9489, 0.9593], ["O", 0.7157, 0.1294, 0.7974], ["O", 0.9812, 0.1291, 0.8022], ["O", 0.6537, 0.9777, 0.6337], ["O", 0.0528, 0.3818, 0.7878], ["Ta", 0.9833, 0.6639, 0.8815], ["O", 0.7434, 0.8464, 0.4779], ["N", 0.6293, 0.6304, 0.9791], ["O", 0.6454, 0.5126, 0.5837], ["O", 0.297, 0.7967, 0.7301], ["O", 0.5273, 0.0415, 0.4804], ["O", 0.7004, 0.0541, 0.9577], ["O", 0.8976, 0.125, 0.553], ["O", 0.3659, 0.576, 0.6756], ["O", 0.8898, 0.6746, 0.9389], ["Ta", 0.7213, 0.8131, 0.8355], ["O", 0.4722, 0.037, 0.8974], ["O", 0.7455, 0.005, 0.876], ["O", 0.6373, 0.4672, 0.8962], ["N", 0.4552, 0.5099, 0.492], ["O", 0.4661, 0.5816, 0.7483], ["O", 0.0304, 0.6701, 0.5621], ["O", 0.2693, 0.7125, 0.5732], ["Ta", 0.3012, 0.4862, 0.7407], ["O", 0.0799, 0.7055, 0.6472], ["Ta", 0.087, 0.1921, 0.9173], ["Ta", 0.379, 0.4096, 0.6464], ["Ta", 0.6744, 0.5527, 0.6427], ["O", 0.1058, 0.5436, 0.8709], ["O", 0.7797, 0.6253, 0.5212], ["Ta", 0.4126, 0.7406, 0.6922], ["O", 0.5589, 0.8312, 0.7126], ["O", 0.2567, 0.6911, 0.4824], ["O", 0.9508, 0.706, 0.7382], ["O", 0.0638, 0.9195, 0.7299], ["O", 0.1198, 0.1286, 0.4475], ["O", 0.8778, 0.3792, 0.4444], ["N", 0.1975, 0.162, 0.8547], ["O", 0.5463, 0.1135, 0.7312], ["Al", 0.1243, 0.761, 0.5948], ["Ta", 0.6105, 0.1263, 0.9129], ["N", 0.3431, 0.412, 0.5882], ["Ta", 0.5442, 0.0648, 0.7895], ["O", 0.7891, 0.4687, 0.963], ["N", 0.2516, 0.3729, 0.6941], ["O", 0.2068, 0.4637, 0.5241]]}, "structure_after_r2scan": {"lattice_angstrom": [[10.88, 0.0, 0.0], [0.0, 10.88, 0.0], [0.0, 0.0, 31.157]], "sites_fractional": [["Si", 0.0206, 0.0254, 0.4364], ["Si", 0.2268, 0.2312, 0.4378], ["Si", 0.9731, 0.4869, 0.4305], ["Si", 0.2793, 0.7697, 0.4337], ["Si", 0.4747, 0.9839, 0.4365], ["Si", 0.7852, 0.2629, 0.4358], ["Si", 0.5172, 0.5316, 0.4394], ["Si", 0.72, 0.749, 0.4377], ["Si", 0.1264, 0.3781, 0.394], ["Si", 0.3701, 0.1274, 0.3941], ["Si", 0.1236, 0.8738, 0.3959], ["Si", 0.3814, 0.6276, 0.3908], ["Si", 0.6232, 0.3732, 0.3998], ["Si", 0.8811, 0.1245, 0.3901], ["Si", 0.6158, 0.8799, 0.3917], ["Si", 0.8642, 0.6354, 0.3934], ["Si", 0.0041, 0.2535, 0.348], ["Si", 0.2485, 0.9989, 0.3499], ["Si", 0.9993, 0.7514, 0.3503], ["Si", 0.2515, 0.5003, 0.3496], ["Si", 0.5002, 0.2517, 0.3516], ["Si", 0.7498, 0.9995, 0.3492], ["Si", 0.5018, 0.7519, 0.3469], ["Si", 0.7443, 0.4988, 0.351], ["Si", 0.125, 0.125, 0.3055], ["Si", 0.375, 0.375, 0.3055], ["Si", 0.125, 0.625, 0.3055], ["Si", 0.375, 0.875, 0.3055], ["Si", 0.625, 0.125, 0.3055], ["Si", 0.875, 0.375, 0.3055], ["Si", 0.625, 0.625, 0.3055], ["Si", 0.875, 0.875, 0.3055], ["Si", 0.0, 0.0, 0.2619], ["Si", 0.25, 0.25, 0.2619], ["Si", 0.0, 0.5, 0.2619], ["Si", 0.25, 0.75, 0.2619], ["Si", 0.5, 0.0, 0.2619], ["Si", 0.75, 0.25, 0.2619], ["Si", 0.5, 0.5, 0.2619], ["Si", 0.75, 0.75, 0.2619], ["Si", 0.125, 0.375, 0.2182], ["Si", 0.375, 0.125, 0.2182], ["Si", 0.125, 0.875, 0.2182], ["Si", 0.375, 0.625, 0.2182], ["Si", 0.625, 0.375, 0.2182], ["Si", 0.875, 0.125, 0.2182], ["Si", 0.625, 0.875, 0.2182], ["Si", 0.875, 0.625, 0.2182], ["Si", 0.0, 0.25, 0.1746], ["Si", 0.25, 0.0, 0.1746], ["Si", 0.0, 0.75, 0.1746], ["Si", 0.25, 0.5, 0.1746], ["Si", 0.5, 0.25, 0.1746], ["Si", 0.75, 0.0, 0.1746], ["Si", 0.5, 0.75, 0.1746], ["Si", 0.75, 0.5, 0.1746], ["Si", 0.125, 0.125, 0.1309], ["Si", 0.375, 0.375, 0.1309], ["Si", 0.125, 0.625, 0.1309], ["Si", 0.375, 0.875, 0.1309], ["Si", 0.625, 0.125, 0.1309], ["Si", 0.875, 0.375, 0.1309], ["Si", 0.625, 0.625, 0.1309], ["Si", 0.875, 0.875, 0.1309], ["Si", 0.0021, 0.9941, 0.0869], ["Si", 0.2508, 0.2481, 0.0869], ["Si", 0.9993, 0.5037, 0.086], ["Si", 0.2462, 0.7534, 0.0858], ["Si", 0.5032, 0.9978, 0.0852], ["Si", 0.7529, 0.246, 0.087], ["Si", 0.5031, 0.4952, 0.0904], ["Si", 0.7529, 0.751, 0.0864], ["Si", 0.1224, 0.3731, 0.043], ["Si", 0.3752, 0.1219, 0.0417], ["Si", 0.1111, 0.866, 0.0388], ["Si", 0.3822, 0.6224, 0.0488], ["Si", 0.6227, 0.3694, 0.0458], ["Si", 0.8742, 0.1158, 0.0431], ["Si", 0.6266, 0.8694, 0.0401], ["Si", 0.8854, 0.638, 0.041], ["Si", 0.0153, 0.2257, 0.001], ["Si", 0.2238, 0.016, 0.0021], ["Si", 0.9774, 0.7632, 0.9777], ["Si", 0.2817, 0.4764, 0.0076], ["Si", 0.4818, 0.2698, 0.0002], ["Si", 0.7767, 0.9725, 0.9972], ["Si", 0.5159, 0.7183, 0.0], ["Si", 0.7305, 0.5213, 0.0103], ["O", 0.1735, 0.3343, 0.9191], ["N", 0.8525, 0.5446, 0.8757], ["O", 0.159, 0.1354, 0.6448], ["N", 0.1915, 0.1327, 0.7513], ["N", 0.9203, 0.0596, 0.6349], ["O", 0.4542, 0.9217, 0.561], ["O", 0.241, 0.5465, 0.9634], ["Ta", 0.618, 0.5508, 0.5279], ["Ta", 0.343, 0.0364, 0.8581], ["N", 0.4275, 0.2174, 0.6699], ["Ta", 0.243, 0.9461, 0.7543], ["O", 0.3157, 0.6543, 0.8912], ["Al", 0.4145, 0.7887, 0.584], ["O", 0.9041, 0.8133, 0.8723], ["O", 0.1117, 0.9117, 0.5929], ["N", 0.9321, 0.3978, 0.5459], ["Ta", 0.2616, 0.1665, 0.6913], ["O", 0.5716, 0.4009, 0.6589], ["O", 0.001, 0.6626, 0.816], ["O", 0.6936, 0.6712, 0.7988], ["Ta", 0.0565, 0.0707, 0.5982], ["Ta", 0.6825, 0.8252, 0.6685], ["Ta", 0.8108, 0.9705, 0.5155], ["Ta", 0.8066, 0.2844, 0.5374], ["O", 0.7124, 0.1683, 0.6645], ["O", 0.3228, 0.0051, 0.702], ["O", 0.7106, 0.5637, 0.7087], ["O", 0.2814, 0.2805, 0.4827], ["O", 0.6757, 0.0581, 0.5494], ["O", 0.9033, 0.294, 0.85], ["O", 0.8533, 0.8872, 0.7975], ["O", 0.6743, 0.39, 0.5153], ["N", 0.3748, 0.992, 0.7987], ["O", 0.3747, 0.8759, 0.4498], ["Ta", 0.7622, 0.4052, 0.8548], ["O", 0.8295, 0.4729, 0.7894], ["Al", 0.8783, 0.9356, 0.9103], ["Ta", 0.2584, 0.4924, 0.905], ["Ta", 0.651, 0.5166, 0.7662], ["O", 0.2761, 0.8906, 0.8797], ["O", 0.6357, 0.3504, 0.7371], ["O", 0.9582, 0.9793, 0.4811], ["O", 0.7188, 0.2266, 0.8818], ["N", 0.6112, 0.4141, 0.8177], ["N", 0.5986, 0.6933, 0.6427], ["Ta", 0.7693, 0.0921, 0.6098], ["Ta", 0.4539, 0.3367, 0.833], ["N", 0.499, 0.1609, 0.8425], ["Ta", 0.9416, 0.5624, 0.5291], ["N", 0.3933, 0.4026, 0.8825], ["N", 0.3194, 0.3432, 0.7911], ["O", 0.9594, 0.2609, 0.9519], ["O", 0.8459, 0.7803, 0.6777], ["Ta", 0.2735, 0.7882, 0.9289], ["O", 0.5352, 0.2257, 0.9526], ["Al", 0.5118, 0.0477, 0.5357], ["O", 0.6293, 0.6337, 0.457], ["N", 0.8829, 0.892, 0.9672], ["N", 0.1303, 0.1274, 0.9775], ["O", 0.1788, 0.5588, 0.7632], ["O", 0.8534, 0.551, 0.6373], ["N", 0.0946, 0.7496, 0.9358], ["O", 0.379, 0.3741, 0.9887], ["O", 0.4833, 0.6625, 0.5532], ["Ta", 0.0056, 0.823, 0.781], ["O", 0.8518, 0.8834, 0.5603], ["Ta", 0.142, 0.2145, 0.802], ["O", 0.9661, 0.0676, 0.8933], ["O", 0.7827, 0.1882, 0.4823], ["O", 0.4238, 0.756, 0.961], ["Ta", 0.8512, 0.1279, 0.8436], ["O", 0.1518, 0.1899, 0.5613], ["Ta", 0.3236, 0.5993, 0.522], ["O", 0.981, 0.4871, 0.7119], ["Ta", 0.7266, 0.5841, 0.9273], ["Ta", 0.9533, 0.6361, 0.6786], ["Ta", 0.2866, 0.2834, 0.5457], ["O", 0.7423, 0.2647, 0.5926], ["O", 0.153, 0.8733, 0.8063], ["O", 0.0148, 0.5609, 0.4745], ["O", 0.421, 0.1791, 0.5475], ["O", 0.6023, 0.898, 0.817], ["O", 0.6769, 0.7306, 0.8895], ["Ta", 0.5891, 0.2319, 0.6972], ["Ta", 0.9973, 0.5198, 0.7721], ["O", 0.3761, 0.8053, 0.6402], ["O", 0.274, 0.9419, 0.9607], ["O", 0.7261, 0.1173, 0.8021], ["O", 0.9937, 0.1174, 0.8072], ["O", 0.6673, 0.9548, 0.6312], ["O", 0.0615, 0.3659, 0.7911], ["Ta", 0.9908, 0.6551, 0.8859], ["O", 0.7481, 0.8423, 0.4781], ["N", 0.6325, 0.6244, 0.9815], ["O", 0.6407, 0.5102, 0.5863], ["O", 0.3119, 0.7858, 0.732], ["O", 0.5327, 0.0367, 0.48], ["O", 0.7014, 0.0465, 0.9583], ["O", 0.9012, 0.1216, 0.555], ["O", 0.38, 0.5659, 0.6816], ["O", 0.894, 0.6637, 0.9416], ["Ta", 0.7307, 0.7992, 0.8375], ["O", 0.4714, 0.0174, 0.9042], ["O", 0.7503, 0.9912, 0.8776], ["O", 0.647, 0.4537, 0.8989], ["N", 0.4617, 0.5147, 0.4912], ["O", 0.4767, 0.5496, 0.757], ["O", 0.0288, 0.6638, 0.5643], ["O", 0.2699, 0.7137, 0.5712], ["Ta", 0.3139, 0.4677, 0.7476], ["O", 0.0877, 0.6885, 0.6482], ["Ta", 0.0916, 0.1869, 0.9205], ["Ta", 0.3862, 0.3941, 0.6531], ["Ta", 0.6796, 0.5364, 0.6453], ["O", 0.1114, 0.5324, 0.8744], ["O", 0.7792, 0.6233, 0.5235], ["Ta", 0.4223, 0.7353, 0.6903], ["O", 0.5639, 0.8294, 0.713], ["O", 0.2498, 0.6899, 0.4781], ["O", 0.969, 0.6895, 0.7402], ["O", 0.0762, 0.9057, 0.7329], ["O", 0.1221, 0.1285, 0.4502], ["O", 0.8783, 0.3789, 0.4476], ["N", 0.2042, 0.1506, 0.8594], ["O", 0.5548, 0.104, 0.7379], ["Al", 0.1267, 0.7506, 0.5961], ["Ta", 0.6095, 0.117, 0.9137], ["N", 0.331, 0.3783, 0.5985], ["Ta", 0.5558, 0.0543, 0.7956], ["O", 0.7924, 0.4614, 0.9668], ["N", 0.2616, 0.3589, 0.7005], ["O", 0.2275, 0.466, 0.5306]]}, "definitions": "The barrier for holes is the channel's valence edge less the insulator's, and that for electrons is the insulator's conduction edge less the channel's. By our own rule, the glass's valence edge passes over one filled level for every 20 anions, which in oxides usually puts it 0.2 to 0.7 eV under the highest, and with nitrogen can put it further. Its conduction edge passes over up to as many empty levels that are spread over fewer than ten atoms.", "run_times": ["r²SCAN and HSE06 on the channel's crystal in our DFT code (8 atoms): 26 s on 16 vCPUs (Intel Xeon).", "melt, quench and vibrations of the glass with PET-MAD, 6 runs (102 atoms): 2,300 to 2,448 s each on 4 vCPUs (AMD EPYC).", "r²SCAN relaxation of the glass in our DFT code, 6 runs (102 atoms): 252 to 1,337 s each on 16 vCPUs (AMD EPYC, Intel Xeon).", "levels of the glass in our DFT code, once with HSE06 and twice with dielectric-dependent PBE0, 6 runs (102 atoms): 304 to 1,390 s each on 16 vCPUs (AMD EPYC, Intel Xeon).", "melt and quench of the insulator on the channel with PET-MAD, 10 runs (220 atoms): 478 to 1,344 s each on 16 vCPUs (AMD EPYC, Intel Xeon).", "r²SCAN relaxation of the stack in our DFT code, 10 runs (220 atoms): 142 to 582 s each on 16 vCPUs (AMD EPYC, Intel Xeon)."]}